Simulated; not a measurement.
{"formula": "Sc2As", "space_group": "Pnma", "property": "orbital make-up of the electronic states", "method": {"name": "r²SCAN, with Löwdin's projections of the states", "program": "our DFT code", "known_error": "In our tests on 61 crystals, our DFT code and VASP agreed within 0.05 eV on a centre and 1 point on a share nine times in ten, but another choice of orbitals often changes a share by 10 to 60% of itself, and typically moves a centre by 0.1 eV, or by 0.3 for an early metal's d and 0.7 for a metal's p."}, "notes": ["Our DFT code projects the states on free atoms' orbitals, made orthogonal by Löwdin's method, and our own script averages over energy, so counts and shares are approximate.", "A shell's centre is the mean energy of the middle 80% of its filled states, over all its element's atoms, and its marks are the means around their 10% and 90% points. Its count includes its share of the bonds, so a formally empty shell has one too.", "Energies are from the Fermi level, and states are counted down to −17 eV. A shell may have gaps between its marks, so its centre is a mean and needn't be a level. Weight in a distant band can pull a mark far out, and the centre too.", "Densities of states are of both spins, and are converged to about 5%, except beside narrow peaks and in dips. Those at the Fermi level are averaged over about 0.1 eV, so beside a steep edge they take in its tail.", "The rest of the states lies in shells that aren't named, such as most elements' outer s, or in no orbital, as between the atoms. Most metals' empty p shells aren't projected on, so their neighbours' counts and shares take in part of that weight.", "The d shell of Sc is wide enough to take in part of the neighbours' states, so its weight in the filled states and at the Fermi level can be too high."], "caution": "The crystal's structure or ground state is in some doubt; see the notes after the results.", "structure": {"cell": {"a": 7.054, "b": 3.963, "c": 8.58}, "sites": [["Sc", "4c", 0.0468, 0.25, 0.1698], ["Sc", "4c", 0.1325, 0.25, 0.5592], ["As", "4c", 0.2407, 0.25, 0.8644]], "relaxed_in": "r²SCAN", "starting_structure": "a calculated one from the Alexandria database"}, "values": {"filled_shells": {"Sc 3d": {"electrons_per_atom": 2.0, "centre_eV": -1.72, "lower_mark_eV": -5.7, "upper_mark_eV": -0.3}, "As 4s": {"electrons_per_atom": 1.6, "centre_eV": -11.69, "lower_mark_eV": -12.1, "upper_mark_eV": -10.7}, "As 4p": {"electrons_per_atom": 4.1, "centre_eV": -3.76, "lower_mark_eV": -5.1, "upper_mark_eV": -2.7}}, "states_at_the_fermi_level_per_eV_per_atom": 0.52, "mean_states_per_eV_per_atom_in_ranges_from_the_fermi_level": {"−1.5 to 0 eV": 0.67, "−0.3 to 0 eV": 0.47, "0 to 0.3 eV": 0.85, "0 to 1.5 eV": 0.79}, "shares_at_the_fermi_level_percent": {"Sc 3d": 84, "As 4p": 4, "As 4s": 1, "the rest": 11}, "states_at_the_fermi_level_per_eV_per_atom_of_its_element": {"Sc 3d": 0.65, "As 4s": 0.01, "As 4p": 0.056}}, "ground_state": {"method": "r²SCAN", "program": "our DFT code", "energy_above_hull_meV_per_atom": 41, "magnetic_order": "ferromagnetic"}, "notes_on_the_results": {"notes": ["Within 1.5 eV of the Fermi level the density of states, per eV and atom and averaged over about 0.1 eV, is highest (1.07) at −0.70 eV. It stays above half of that from −1.13 to −0.23 eV. Unaveraged, it is under 0.002, as in a gap or a very light band, from about −1.89 to −1.49 eV.", "The remaining notes are on the crystal's structure and ground state.", "Another structure of this formula, one built by analogy with a form of Sc₂Sb, in space group P4/nmm, lies 39 meV per atom below the crystal.", "DFT often gives a metal weak moments that the real one lacks, so this one's may not be real."]}, "run_times": {"this_property": ["Our DFT code, r²SCAN single point with density of states (12 atoms, 180 k-points, 1,360-point k-mesh for the density of states, spin-polarised): 2.0 min on 16 vCPUs (Intel Xeon)."]}}